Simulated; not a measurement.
{"formula": "Ca2Ir3In5", "space_group": "Cmc2_1", "property": "plasma frequency and Fermi velocity", "method": {"name": "r²SCAN", "program": "The DFT code and BoltzTraP2 26.3.1", "known_error": "In our tests on 28 metals, its plasma frequencies missed the measured ones by 13% in the median and were mostly too high, most of all in the magnets Fe and FeSn, at 1.7 and 2.6 times the measured."}, "notes": ["BoltzTraP2 interpolated the bands from 651 irreducible k-points. The sums over the Fermi surface are at 300 K, without spin–orbit coupling. The plasma frequency is Drude's, unscreened. All electrons are taken to have one mean free path λ, which isn't calculated. Correlations that make electrons heavier are left out."], "structure": {"cell": {"a": 4.444, "b": 26.326, "c": 7.341}, "sites": [["Ca", "4a", 0, 0.0254, 0], ["Ca", "4a", 0, 0.3257, 0.0789], ["Ir", "4a", 0, 0.1099, 0.755], ["Ir", "4a", 0, 0.2715, 0.5864], ["Ir", "4a", 0, 0.4528, 0.7833], ["In", "4a", 0, 0.0966, 0.3819], ["In", "4a", 0, 0.2068, 0.8784], ["In", "4a", 0, 0.2102, 0.2896], ["In", "4a", 0, 0.3754, 0.5255], ["In", "4a", 0, 0.4487, 0.1681]], "relaxed_in": "r²SCAN", "starting_structure": "a calculated one from the Alexandria database"}, "values": {"plasma_frequency_eV": 3.21, "rms_fermi_velocity_1e5_m_per_s": 4.47, "resistivity_times_mean_free_path_1e-16_ohm_m2": 22.2, "lowest_plasma_frequency_eV": 1.88, "highest_plasma_frequency_eV": 4.15, "resistivity_times_mean_free_path_along_best_axis_1e-16_ohm_m2": 13.1, "resistivity_times_mean_free_path_along_worst_axis_1e-16_ohm_m2": 61.3}, "ground_state": {"method": "r²SCAN", "program": "dft", "energy_above_hull_meV_per_atom": 43, "magnetic_order": "none"}, "notes_on_the_results": {"notes": ["The plasma frequency is 4.15 eV along a, 3.18 along c and 1.88 along b, with a root mean square of 3.21. On their own k-mesh, these sums have 0.42 states per eV and atom at the Fermi level.", "The resistivity times λ is 13.1 × 10⁻¹⁶ Ω m² along a, 23.5 along c and 61.3 along b, with a harmonic mean of 22.2."]}, "run_times": {"this_property": ["r²SCAN single point with band energies, 7 runs (20 atoms, 120 k-points): from 21 s (bands at 51 k-points) to 4.9 min (bands at 651 k-points) on 16 vCPUs, summing to 18 min.", "BoltzTraP2, band interpolation and Boltzmann transport, 4 runs (20 atoms, 12 bands): from 3 s (51 irreducible k-points) to 6 s (651 irreducible k-points) on 4 vCPUs (Intel Xeon), summing to 15 s.", "Together these used 4.9 vCPU-hours."]}}